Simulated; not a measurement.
{"formula": "K4PbPu3O12", "space_group": "R-3", "property": "magnetic ground state among collinear orders", "method": {"name": "r²SCAN+U (U = 1 eV on Pu)", "program": "dft", "known_error": "Our tests don't give its error for the magnetic order of a compound of Np or Pu, and it can choose the wrong order, or give one to a crystal that really has none."}, "notes": ["The moments are spins alone, and a site's is that within a sphere whose radius is about 0.4 of its atom's shortest bond.", "A label such as O1 counts that element's sites, in the structure's order.", "The values with spin–orbit coupling rest on a further run, with no atom moved and the spins started along c. All the others leave it out. A small change in an actinide's spin doesn't show that the coupling matters little.", "The moments on plutonium are the spins alone, without the orbital moment, which opposes the spin and is usually as large or larger. The real moments on plutonium, and their order, may be quite different, or they may vanish.", "With spin–orbit coupling a gap in r²SCAN+U is usually too narrow, so it needn't be nearer the real one than the gap without."], "caution": "Some of these results are doubtful; see the notes after them.", "values": {"magnetic_order": "antiferromagnetic", "kind_of_order_is_decided_in_this_method": true, "net_moment_μB_per_formula_unit": 0.0, "site_moments_μB": {"Pu": [1.96, -1.96], "O1": [0.09, -0.09, 0.05, -0.05], "O2": [0.11, -0.11]}, "with_spin_orbit": {"sizes_of_spin_moments_μB": {"Pu": 1.78}}, "without_it_on_the_same_k_points": {"sizes_of_spin_moments_μB": {"Pu": 1.96}}, "list_of_orders": [{"order": "the ground state's order (spins opposed in 1/3 of the Pu–Pu pairs at 4.31 Å and half at 6.10 Å)", "energy_meV_per_magnetic_atom": -2.1}, {"order": "parallel spins", "energy_meV_per_magnetic_atom": 0}, {"order": "spins opposed in 1/3 of the Pu–Pu pairs at 4.31 Å and 2/3 at 6.10 Å", "energy_meV_per_magnetic_atom": 2.1}, {"order": "spins opposed in 2/3 of the Pu–Pu pairs at 4.31 Å and 2/3 at 6.10 Å", "energy_meV_per_magnetic_atom": 6.5}, {"order": "spins opposed in all of the Pu–Pu pairs at 4.31 Å and none at 6.10 Å", "energy_meV_per_magnetic_atom": 12.1}]}, "structure": {"cell": {"a": 12.202, "c": 7.455}, "sites": [["K", "3a", 0, 0, 0], ["K", "9e", 0.5, 0, 0], ["Pb", "3b", 0, 0, 0.5], ["Pu", "9d", 0.5, 0, 0.5], ["O", "18f", 0.0163, 0.2583, 0.0158], ["O", "18f", 0.0762, 0.1849, 0.6901]], "relaxed_in": "r²SCAN+U (U = 1 eV on Pu)", "starting_structure": "a calculated one from the Alexandria database"}, "ground_state": {"method": "r²SCAN+U", "program": "dft", "energy_above_hull_meV_per_atom": 39}, "notes_on_the_results": {"notes": ["By their coarse meshes of k-points, the list's energies can be several meV off.", "The crystal's relaxation began in space group Im-3m with 20 atoms in the primitive cell, and didn't keep that symmetry.", "Spins are opposed in 1/3 of the Pu–Pu pairs at 4.31 Å and in half at 6.10 Å. The spins form (110) layers 3.1 Å apart, two up and two down. The pairs that O bridges at over 140° are Pu–O–Pu at 4.31 Å (170°), 1/3 opposed.", "This is the lowest state found from six collinear starts. The list's distances and energies, per Pu, are from rougher runs with fewer k-points, on the structure relaxed from parallel spins. With the full k-points, and relaxed only where that promised a gain, this state lies 2.1 meV per Pu below parallel spins. Relaxing this order promised next to no gain, so its structure is the one to which the parallel start relaxed. The list leaves out the state without moments, which lies at +681.", "The electrons with a U may settle in several states, and this is the lowest that a search found in this cell. The orbitals with a U have less symmetry than the starting structure, and the atoms were free to follow. An order of f orbitals can distort a crystal far more here than it really does.", "The ground state's band edges weren't searched for again with spin–orbit coupling, so its gap with that may be too wide."]}}